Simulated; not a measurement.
{"formula": "Li", "space_group": "Im-3m", "property": "relaxed structure and ground state", "method": {"name": "r²SCAN", "program": "dft", "in_general": "The crystal is relaxed with density functional theory in a plane-wave PAW code, using r²SCAN, a meta-GGA functional, with spin. DFT starts from a learned potential's guess (PET-MAD or PET-OMat) where that lies near the starting structure, and from the starting structure too where the guess goes far. A few collinear magnetic orders are tried wherever a moment survives, and the relaxation keeps the starting symmetry unless such an order lowers it. All this is at 0 K, for perfectly ordered crystals, without zero-point energy, spin–orbit coupling, a Hubbard U or long-range dispersion forces."}, "structure": {"cell": {"a": 3.477}, "sites": [["Li", "2a", 0, 0, 0]], "relaxed_in": "r²SCAN", "starting_structure": "a measured one from the Crystallography Open Database", "before_relaxation": {"space_group": "Im-3m", "cell": {"a": 3.509}, "sites": [["Li", "2a", 0, 0, 0]]}}, "values": {"volume_Å3_per_atom": 21.02, "density_g_per_cm3": 0.55, "formation_energy_eV_per_atom": 0.0, "cohesive_energy_eV_per_atom": 1.58, "band_gap_eV": 0.0, "magnetic_order": "none"}, "measured": ["Measured at 293 K: a = 3.509 Å (Covington and Montgomery, The Journal of Chemical Physics, 1957; COD 9012448). The relaxed volume is 2.7% smaller."], "notes_on_the_results": {"notes": ["Relaxed Li: space group Im-3m, 1 atom in the primitive cell, 21.02 Å³ per atom, 0.55 g/cm³", "Neighbours: Li has 8 Li at 3.01 Å [cube].", "Formation energy: 0.000 eV per atom, from bcc Li (space group Im-3m).", "Magnetism: no moments survive from a start with parallel spins. The first, coarse run had moments, which died in the relaxation.", "Band gap (r²SCAN): none, so it is a metal. The density of states at the Fermi level, averaged over about 0.1 eV, is 0.43 per eV per atom."]}, "run_times": {"this_calculation": ["r²SCAN single point (1 atom, 8×8×8 k-mesh, spin-polarised): 2 s on 4 vCPUs (Intel Xeon).", "r²SCAN relaxation, 3 runs (1 atom): from 5 s (22×22×22 k-mesh, 2 steps) to 9 s (16×16×16 k-mesh, spin-polarised, 5 steps) on 4 vCPUs (Intel Xeon), summing to 23 s.", "r²SCAN single point with band energies (1 atom, 13×13×13 k-mesh, bands at 331 k-points): 1 s on 4 vCPUs (Intel Xeon).", "Together these used 1.7 vCPU-minutes."]}}